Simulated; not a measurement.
{"material": "amorphous Si₀.₇Ba₀.₃O₁.₀₃N₀.₄₄ on monolayer MoSe₂", "family": "amorphous insulators on monolayer channels", "design": {"channel": "MoSe2", "host": "Si", "guest": "Ba", "share": 0.3, "nitrogen": 0.3}, "what": "one cell of amorphous Si₀.₇Ba₀.₃O₁.₀₃N₀.₄₄", "formula": "Ba14N20O48Si32", "method": "Quenched from the melt with the learned potential PET-MAD, which also gave the vibrations, and relaxed with its cell in r²SCAN (our DFT code). The gap with vibrations is from one snapshot, so its difference from the gap at rest is noisy. A gap is at Γ. It passes over one filled level for every 20 anions, and up to as many empty ones that are spread over fewer than ten atoms. The optical permittivity is from r²SCAN in VASP.", "check_against_measurements": {"summary": "This method failed its check, against 20 barriers for holes by photoemission on MoS₂ and WS₂ of one or more layers. A change of insulator was 1.31 eV off (root mean square), where 0.5 was allowed and predicting no change gives 1.28. The values were 1.0 eV off, and the worst, one each of TiO₂ and ZnO, 2.5 eV. Three changes of channel on silica were 0.95 eV off, against 0.57. Six conduction edges by internal photoemission were from 0.4 eV too low to 1.4 eV too high. These figures are from before hydrogen was tethered to the anions in the melt. The channel's gap, which the barrier for electrons subtracts, is unchecked, as are the density, the permittivity and the bonds.", "properties": {}}, "caveats": ["By our own rule, a cell is partly crystallised if its cations' strongest Bragg peak is over half a perfect crystal's. Glassy ones have 0.15 to 0.4 of it, and some lie between.", "The hybrid's gaps of these glasses can miss those of real films by about 2 eV either way. Silica's is 9.9 eV against a measured 8.9 (Afanas'ev and Stesmans, 2000)."], "quench_ps": 14.1, "partly_crystallised": false, "density_g_cm3": 3.529, "optical_permittivity_zz": 2.89, "gap_ev": {"r2scan": 3.527, "hse06": 4.42, "dielectric_dependent_pbe0": 5.969, "dielectric_dependent_pbe0_with_vibrations": 5.537}, "cations": {"Ba": {"anions_around": 5.929, "median_bond_angstrom": 2.784}, "Si": {"anions_around": 3.969, "median_bond_angstrom": 1.658}}, "largest_force_left_ev_angstrom": 0.037, "structure_from_learned_potential": {"lattice_angstrom": [[12.16, 0.0, 0.0], [0.0, 12.16, 0.0], [0.0, 0.0, 12.16]], "sites_fractional": [["Ba", 0.0491, 0.5595, 0.1982], ["O", 0.5779, 0.0229, 0.0385], ["O", 0.5973, 0.3888, 0.159], ["O", 0.5719, 0.1124, 0.6535], ["N", 0.5412, 0.6203, 0.5326], ["O", 0.014, 0.3786, 0.7695], ["Ba", 0.0246, 0.0737, 0.3], ["Ba", 0.6687, 0.6007, 0.1467], ["N", 0.1904, 0.2762, 0.6536], ["Si", 0.3898, 0.9365, 0.5485], ["N", 0.0459, 0.7945, 0.8243], ["O", 0.6757, 0.2061, 0.2831], ["Si", 0.4775, 0.0969, 0.9967], ["Si", 0.4157, 0.5959, 0.0003], ["Si", 0.8901, 0.7672, 0.1195], ["O", 0.593, 0.3024, 0.5293], ["O", 0.596, 0.4678, 0.7721], ["Si", 0.366, 0.6994, 0.2377], ["O", 0.0429, 0.99, 0.9678], ["O", 0.8046, 0.0289, 0.3215], ["Si", 0.0885, 0.3898, 0.4451], ["Ba", 0.4103, 0.5472, 0.702], ["N", 0.4459, 0.2379, 0.3674], ["O", 0.2605, 0.9126, 0.4733], ["Ba", 0.7116, 0.4895, 0.5575], ["Si", 0.0729, 0.7373, 0.9418], ["O", 0.892, 0.5921, 0.5279], ["N", 0.2942, 0.165, 0.5123], ["O", 0.9703, 0.4195, 0.3876], ["N", 0.077, 0.4537, 0.5696], ["O", 0.7174, 0.1316, 0.4939], ["N", 0.3264, 0.5066, 0.9478], ["O", 0.0962, 0.2558, 0.4521], ["O", 0.4675, 0.6607, 0.3177], ["Si", 0.5483, 0.7482, 0.5822], ["Si", 0.6549, 0.2012, 0.5923], ["O", 0.7371, 0.2459, 0.6827], ["N", 0.1, 0.0584, 0.5758], ["O", 0.2025, 0.4744, 0.7646], ["Si", 0.0236, 0.5876, 0.5419], ["Ba", 0.2915, 0.2512, 0.933], ["O", 0.9487, 0.1544, 0.0749], ["Si", 0.4593, 0.0864, 0.7245], ["N", 0.0693, 0.188, 0.8848], ["N", 0.6779, 0.7991, 0.599], ["N", 0.4005, 0.6762, 0.1073], ["Si", 0.7615, 0.143, 0.3675], ["Ba", 0.502, 0.8505, 0.9416], ["O", 0.9211, 0.8327, 0.6395], ["O", 0.0463, 0.6491, 0.6619], ["Ba", 0.3918, 0.3619, 0.2035], ["Si", 0.1247, 0.9328, 0.5219], ["Si", 0.1996, 0.5047, 0.8998], ["Si", 0.6604, 0.7722, 0.7359], ["O", 0.135, 0.8474, 0.6272], ["Si", 0.6351, 0.5584, 0.8618], ["N", 0.4996, 0.4536, 0.3871], ["O", 0.6808, 0.8674, 0.8228], ["Si", 0.3267, 0.2555, 0.6142], ["Si", 0.2727, 0.082, 0.146], ["Ba", 0.7668, 0.0039, 0.101], ["O", 0.4921, 0.229, 0.9999], ["Si", 0.8966, 0.3459, 0.3046], ["O", 0.708, 0.6522, 0.7864], ["O", 0.7653, 0.7899, 0.0799], ["O", 0.4401, 0.8139, 0.5375], ["O", 0.7727, 0.3994, 0.2859], ["N", 0.4358, 0.9997, 0.4305], ["O", 0.1605, 0.9988, 0.1441], ["N", 0.9659, 0.8809, 0.1499], ["N", 0.382, 0.9854, 0.6745], ["O", 0.8703, 0.2282, 0.3667], ["N", 0.3535, 0.0478, 0.0375], ["O", 0.9627, 0.6985, 0.0166], ["O", 0.7703, 0.2722, 0.1033], ["O", 0.8804, 0.6745, 0.2168], ["Si", 0.1573, 0.177, 0.547], ["N", 0.0973, 0.6344, 0.4346], ["Si", 0.217, 0.5808, 0.3999], ["Si", 0.0764, 0.9181, 0.0785], ["Si", 0.032, 0.3177, 0.8896], ["O", 0.5238, 0.7395, 0.7234], ["O", 0.8578, 0.0859, 0.8947], ["Si", 0.0314, 0.7817, 0.6892], ["Si", 0.4825, 0.3372, 0.4542], ["O", 0.3405, 0.8291, 0.2728], ["O", 0.3917, 0.2075, 0.7222], ["O", 0.7285, 0.5071, 0.9423], ["O", 0.1259, 0.4006, 0.9481], ["O", 0.2427, 0.2109, 0.1388], ["O", 0.2568, 0.6247, 0.275], ["O", 0.33, 0.5862, 0.472], ["Ba", 0.1809, 0.9878, 0.7913], ["Si", 0.9766, 0.1053, 0.9474], ["O", 0.4819, 0.0692, 0.8552], ["N", 0.9666, 0.3463, 0.1877], ["Si", 0.6921, 0.3176, 0.2086], ["N", 0.2993, 0.0591, 0.2891], ["Ba", 0.8057, 0.9979, 0.7068], ["O", 0.3952, 0.3588, 0.5654], ["Si", 0.905, 0.2822, 0.0863], ["Ba", 0.9016, 0.5772, 0.8364], ["Si", 0.4635, 0.5784, 0.4276], ["Ba", 0.8633, 0.7937, 0.4343], ["N", 0.5338, 0.6166, 0.9377], ["O", 0.1463, 0.8132, 0.0249], ["O", 0.1896, 0.4441, 0.3729], ["O", 0.1269, 0.6127, 0.9274], ["Ba", 0.6749, 0.2893, 0.889], ["Si", 0.3346, 0.9371, 0.3489], ["O", 0.9196, 0.3406, 0.9626], ["Si", 0.3741, 0.1281, 0.3978], ["Si", 0.1212, 0.395, 0.6858], ["O", 0.0464, 0.9039, 0.4221]]}, "structure_after_r2scan": {"lattice_angstrom": [[12.379, -0.069, 0.369], [-0.069, 12.304, -0.133], [0.369, -0.133, 11.967]], "sites_fractional": [["Ba", 0.0503, 0.558, 0.1984], ["O", 0.5766, 0.0282, 0.0284], ["O", 0.6065, 0.4006, 0.1695], ["O", 0.5418, 0.1191, 0.6329], ["N", 0.5359, 0.6225, 0.5217], ["O", 0.0152, 0.3854, 0.7743], ["Ba", 0.0148, 0.0721, 0.3055], ["Ba", 0.6563, 0.611, 0.1304], ["N", 0.1829, 0.2745, 0.6505], ["Si", 0.3895, 0.9319, 0.5502], ["N", 0.0468, 0.8013, 0.8301], ["O", 0.6731, 0.2215, 0.2947], ["Si", 0.4768, 0.1002, 0.9942], ["Si", 0.4133, 0.5951, 0.9925], ["Si", 0.8992, 0.7672, 0.1262], ["O", 0.5993, 0.305, 0.5324], ["O", 0.6014, 0.4643, 0.757], ["Si", 0.3678, 0.695, 0.2344], ["O", 0.0637, 0.0059, 0.9773], ["O", 0.8007, 0.0433, 0.3032], ["Si", 0.0905, 0.3885, 0.4432], ["Ba", 0.4147, 0.5415, 0.701], ["N", 0.4542, 0.2305, 0.3743], ["O", 0.2617, 0.9097, 0.4734], ["Ba", 0.7074, 0.4976, 0.5439], ["Si", 0.0799, 0.7401, 0.9421], ["O", 0.8981, 0.5854, 0.5525], ["N", 0.2921, 0.1592, 0.5133], ["O", 0.9733, 0.417, 0.395], ["N", 0.0829, 0.4536, 0.5708], ["O", 0.7122, 0.1288, 0.4929], ["N", 0.3237, 0.5056, 0.9456], ["O", 0.101, 0.2562, 0.4464], ["O", 0.4647, 0.643, 0.3046], ["Si", 0.5466, 0.7482, 0.5745], ["Si", 0.6443, 0.1971, 0.5933], ["O", 0.7168, 0.2197, 0.6961], ["N", 0.0936, 0.0602, 0.5637], ["O", 0.2072, 0.4697, 0.7618], ["Si", 0.0285, 0.5846, 0.5503], ["Ba", 0.2825, 0.2553, 0.9526], ["O", 0.9389, 0.1563, 0.0773], ["Si", 0.4458, 0.0855, 0.7243], ["N", 0.0729, 0.1992, 0.8898], ["N", 0.6761, 0.7948, 0.5861], ["N", 0.4018, 0.6816, 0.0987], ["Si", 0.7571, 0.1507, 0.3645], ["Ba", 0.4849, 0.8567, 0.9305], ["O", 0.9196, 0.8221, 0.6517], ["O", 0.0574, 0.6534, 0.6657], ["Ba", 0.4034, 0.3493, 0.2122], ["Si", 0.1248, 0.9334, 0.5154], ["Si", 0.2005, 0.5075, 0.8977], ["Si", 0.6572, 0.7707, 0.7254], ["O", 0.129, 0.8554, 0.6253], ["Si", 0.6343, 0.5579, 0.8461], ["N", 0.4968, 0.4451, 0.3955], ["O", 0.6756, 0.8642, 0.8167], ["Si", 0.3181, 0.2472, 0.6202], ["Si", 0.2745, 0.0771, 0.1524], ["Ba", 0.765, 0.9943, 0.0894], ["O", 0.4874, 0.2317, 0.007], ["Si", 0.8972, 0.349, 0.312], ["O", 0.704, 0.6521, 0.7691], ["O", 0.7783, 0.7815, 0.084], ["O", 0.4413, 0.8126, 0.5346], ["O", 0.7769, 0.4066, 0.3006], ["N", 0.4369, 0.9957, 0.4314], ["O", 0.165, 0.9931, 0.1564], ["N", 0.9675, 0.8856, 0.1471], ["N", 0.3755, 0.9774, 0.6811], ["O", 0.8653, 0.2338, 0.3735], ["N", 0.3538, 0.0476, 0.0352], ["O", 0.9751, 0.6938, 0.0239], ["O", 0.7702, 0.2805, 0.111], ["O", 0.8902, 0.6822, 0.2295], ["Si", 0.1554, 0.1776, 0.5403], ["N", 0.0964, 0.6303, 0.4347], ["Si", 0.216, 0.578, 0.3971], ["Si", 0.0832, 0.9223, 0.0805], ["Si", 0.0314, 0.3262, 0.8939], ["O", 0.5216, 0.7406, 0.7186], ["O", 0.8805, 0.0693, 0.8902], ["Si", 0.0331, 0.7845, 0.694], ["Si", 0.4875, 0.3298, 0.4627], ["O", 0.352, 0.823, 0.2763], ["O", 0.3633, 0.1939, 0.7336], ["O", 0.723, 0.5139, 0.9287], ["O", 0.1202, 0.4117, 0.9534], ["O", 0.2414, 0.2039, 0.1538], ["O", 0.2573, 0.6246, 0.2714], ["O", 0.3254, 0.5811, 0.4679], ["Ba", 0.1728, 0.0021, 0.7816], ["Si", 0.9857, 0.1086, 0.9515], ["O", 0.486, 0.0765, 0.8497], ["N", 0.966, 0.3485, 0.1893], ["Si", 0.6958, 0.3305, 0.221], ["N", 0.3124, 0.0531, 0.2892], ["Ba", 0.8051, 0.9993, 0.7076], ["O", 0.399, 0.3449, 0.5799], ["Si", 0.9023, 0.2845, 0.0908], ["Ba", 0.8967, 0.5982, 0.8259], ["Si", 0.4589, 0.5717, 0.4232], ["Ba", 0.8778, 0.7772, 0.4394], ["N", 0.5297, 0.6142, 0.9226], ["O", 0.1521, 0.819, 0.0211], ["O", 0.1902, 0.4433, 0.3647], ["O", 0.1404, 0.6222, 0.9164], ["Ba", 0.6706, 0.2982, 0.8986], ["Si", 0.3409, 0.934, 0.3491], ["O", 0.9166, 0.3427, 0.9669], ["Si", 0.3805, 0.1217, 0.3997], ["Si", 0.1228, 0.3952, 0.6858], ["O", 0.0519, 0.8977, 0.4169]]}, "run_times": ["r²SCAN and HSE06 on the channel in our DFT code, 2 runs (3 to 12 atoms): 10 to 58 s each on 16 vCPUs (AMD EPYC).", "melt, quench and vibrations of the glass with PET-MAD, 6 runs (114 atoms): 2,363 to 2,524 s each on 4 vCPUs (AMD EPYC).", "r²SCAN relaxation of the glass in our DFT code, 6 runs (114 atoms): 222 to 1,171 s each on 16 vCPUs (AMD EPYC, Intel Xeon).", "levels of the glass in our DFT code, once with HSE06 and twice with dielectric-dependent PBE0, 6 runs (114 atoms): 201 to 452 s each on 16 vCPUs (AMD EPYC).", "melt and quench of the film with PET-MAD, 16 runs (143 atoms): 2,017 to 3,082 s each on 4 vCPUs (AMD EPYC).", "relaxation of the sheet on the film with PET-MAD and D3, 16 runs (179 atoms): 481 to 896 s each on 4 vCPUs (AMD EPYC).", "r²SCAN+rVV10 relaxation of the stack in our DFT code, 16 runs (179 atoms): 82 to 290 s each on 16 vCPUs (AMD EPYC, Intel Xeon)."]}